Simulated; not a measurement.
{"formula": "CaNiAl5", "space_group": "P4/mmm", "property": "plasma frequency and Fermi velocity", "method": {"name": "r²SCAN", "program": "The DFT code and BoltzTraP2 26.3.1", "known_error": "In our tests on 28 metals, its plasma frequencies missed the measured ones by 13% in the median and were mostly too high, most of all in the magnets Fe and FeSn, at 1.7 and 2.6 times the measured."}, "notes": ["BoltzTraP2 interpolated the bands from 168 irreducible k-points. The sums over the Fermi surface are at 300 K, without spin–orbit coupling. The plasma frequency is Drude's, unscreened. All electrons are taken to have one mean free path λ, which isn't calculated. Correlations that make electrons heavier are left out."], "values": {"plasma_frequency_eV": 5.14, "rms_fermi_velocity_1e5_m_per_s": 8.07, "resistivity_times_mean_free_path_1e-16_ohm_m2": 16.0, "lowest_plasma_frequency_eV": 3.78, "highest_plasma_frequency_eV": 5.7, "resistivity_times_mean_free_path_along_best_axis_1e-16_ohm_m2": 13.5, "resistivity_times_mean_free_path_along_worst_axis_1e-16_ohm_m2": 25.7}, "structure": {"cell": {"a": 4.213, "c": 6.806}, "sites": [["Ca", "1a", 0, 0, 0], ["Ni", "1b", 0, 0, 0.5], ["Al", "1c", 0.5, 0.5, 0], ["Al", "4i", 0, 0.5, 0.307]], "relaxed_in": "r²SCAN", "starting_structure": "a calculated one from the Alexandria database"}, "ground_state": {"method": "r²SCAN", "program": "dft", "energy_above_hull_meV_per_atom": 77, "magnetic_order": "none"}, "notes_on_the_results": {"notes": ["The plasma frequency is 5.70 eV in the ab plane and 3.78 along c, with a root mean square of 5.14. On their own k-mesh, these sums have 0.27 states per eV and atom at the Fermi level.", "The resistivity times λ is 13.5 × 10⁻¹⁶ Ω m² in the ab plane and 25.7 along c, with a harmonic mean of 16.0."]}, "run_times": {"this_property": ["r²SCAN single point with band energies, 2 runs (7 atoms, 384 k-points): 11 s (bands at 75 k-points) and 11 s (bands at 168 k-points) on 4 vCPUs (AMD EPYC).", "r²SCAN single point with band energies (7 atoms, 384 k-points, bands at 320 k-points): 7 s on 16 vCPUs (AMD EPYC).", "BoltzTraP2, band interpolation and Boltzmann transport, 2 runs (7 atoms, 5 bands): 10 s (168 irreducible k-points) and 13 s (75 irreducible k-points) on 4 vCPUs (AMD EPYC).", "Together these used 4.9 vCPU-minutes."]}}